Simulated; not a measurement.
{"step": "SiF3* → SiF2* + F*", "face": "tetragonal MoSi₂(112)", "about": "Part of a network of reactions for the thermal atomic layer deposition of MoSi2 on itself. The slab was cut from the crystal at rev-vdW-DF2's lattice (a = 3.215, c = 7.867 Å), and is 8.3 Å thick, with its lowest 57% of atoms held and Si outermost. In rev-vdW-DF2 it had the lowest surface energy of 19 endings of 9 low-index faces that aren't polar, each in its smallest cell, at chemical potentials midway between those of the film's equilibria with its two neighbouring solids. In rev-vdW-DF2's tests of this slab with Cl, CO and an adatom, a finer k-mesh than the energies' moved an energy of adsorption by up to 0.02 eV (1.8%), a wider cell (where the site was the same) by 0.03 eV (2.3%), and more held layers by 0.09 eV (7.4%), where the percentages are of those energies' mean size. Its outer atoms shift off their symmetric places, in patterns that lie within 0.02 eV a cell of one another. The film is taken to be this form of the crystal, though it may grow in another, or be amorphous.", "method": "Plane-wave PAW DFT in our DFT code. rev-vdW-DF2 made the structures and vibrations, from starts that learned potentials proposed, and r²SCAN+rVV10, optB88-vdW and RPBE are single points on those structures. optB88-vdW is close kin to rev-vdW-DF2, so their agreement shows little, and RPBE has no dispersion, so it binds large fragments too weakly. A star marks what is adsorbed. Each fragment is alone in its cell on a clean face, where a film that grows is crowded and rough. Energies are electronic, with no zero-point energy unless they say so. The slab is Mo24Si60, with its lowest 48 atoms held, in a cell of 1.24 nm² by 25 Å, with a dipole correction. Its k-mesh is 2×2 shifted for structures and 3×3 for energies, which are extrapolated from a Gaussian smearing of 0.2 eV. Each energy had a search for lower electronic states. rev-vdW-DF2's also tested for a magnet, and the other methods have spin only where it found one. Wavenumbers are with the slab held still, so by the reduced mass the stretch of a bond to one of its atoms is too low, by up to about half where that atom is much the lighter. Reactants and products are each at their lowest found, and apart, from runs that aren't among those timed here. Atoms count as bonded within 1.22 times the sum of their covalent radii plus 0.1 Å, and hollows of different stacking aren't told apart.", "search": "The learned potential PET-MAD began 18 scans and 40 guesses with the bonds half made, and refined the lowest, which it also tried at 24 other places. Another learned potential climbed from 32 copies of the lowest tops. DFT tried 2 of the lowest paths, and a lower one may exist. Moves between sites and conformers are taken to be faster than the step. One calculator jumped between all these structures, which is the likely cause of any warning on its trajectory's energy.", "known_errors": ["Against 15 barriers of small molecules on Ru, Rh, Ir and NiAl, derived from measurements (three are those of functionals that match molecular beams, one of them RPBE), the mean absolute error was 0.41 eV (46% of the mean size) in rev-vdW-DF2, 0.50 (55%) in r²SCAN+rVV10, 0.35 (39%) in optB88-vdW and 0.16 (18%) in RPBE. On average rev-vdW-DF2 put the 7 from the gas 0.56 eV (77%) too low, the 5 splittings on the surface 0.29 eV (31%) too low and the 3 recombinations 0.28 eV (22%) too high. In rev-vdW-DF2, 29 differences between them of over 0.2 eV (0.87 on average) were 58% off, and 86% had the right sign. So rev-vdW-DF2 missed our pass mark (0.2 eV and 25%, with differences under 50% off and 85% right in sign). RPBE met it. Trends between faces are barely tested. No measured case had a halogen, a precursor or a large ligand, or was on Mo or a silicide.", "A random 162 steps were searched again on PET-MAD alone, about three times as hard and from another seed. In rev-vdW-DF2 its top was over 0.1 eV lower (about 14% of a typical barrier) in 24, and that much higher in 11. Only 10 of the lower ones were converged saddles that lead to the products, and those were at most 0.5 eV lower.", "As a test of the program alone, VASP made r²SCAN+rVV10 single points on the same structures for 1099 steps of smaller fragments without spin. Its barriers differed from our DFT code's by a mean 0.004 eV (0.6% of their mean size), and by at most 0.03."], "outcome": "The top is a saddle that was converged on DFT's forces, with a negative curvature along its mode. DFT relaxations from its two sides gave the structures before and after it. Those could stop at 0.05 eV/Å, so either may be a shelf and no true minimum.", "top_above_the_reactants_eV": {"rev-vdW-DF2": 0.39, "r²SCAN+rVV10": 0.42, "optB88-vdW": 0.48, "RPBE": 0.65, "range": "0.26 eV, 54% of their mean size (0.09 eV without RPBE)"}, "reaction_energy_eV": {"rev-vdW-DF2": 0.02, "r²SCAN+rVV10": -0.03, "optB88-vdW": 0.07, "RPBE": 0.19, "range": "0.22 eV, of values near zero (0.10 eV without RPBE)", "signs": "too near zero to tell"}, "rates": {"about": "By transition-state theory, at kT/h over the highest in free energy of the top and the two sides, with no tunnelling, diffusion or count of equivalent paths. Where two fragments meet, a constant is per site, and is to be multiplied by both coverages. The adsorbate's atoms vibrate harmonically on a rigid slab, with imaginary modes and those under 50 cm⁻¹ raised to that, which understates the entropy of what is loosely bound.", "°C": [200, 300, 400], "forward": {"rev-vdW-DF2_zero_point_change_to_the_top_eV": -0.03, "rev-vdW-DF2_prefactor_over_the_top_at_300_°C_per_s": "1.3e+12", "log10_rate_constant_per_s": {"rev-vdW-DF2": [8.3, 9.0, 9.5], "r²SCAN+rVV10": [7.9, 8.7, 9.2], "optB88-vdW": [7.4, 8.2, 8.8], "RPBE": [5.5, 6.7, 7.5], "range": [2.8, 2.3, 2.0], "range_without_RPBE": [0.9, 0.8, 0.7]}}, "backward": {"rev-vdW-DF2_zero_point_change_to_the_top_eV": -0.01, "rev-vdW-DF2_prefactor_over_the_top_at_300_°C_per_s": "3.2e+12", "log10_rate_constant_per_s": {"rev-vdW-DF2": [8.6, 9.3, 9.8], "r²SCAN+rVV10": [7.8, 8.6, 9.2], "optB88-vdW": [8.2, 9.0, 9.5], "RPBE": [7.7, 8.6, 9.2], "range": [0.9, 0.7, 0.6], "range_without_RPBE": [0.8, 0.7, 0.6]}}}, "in_rev-vdW-DF2": {"apart": {"SiF3*": "Si to 1 Si", "F*": "F to 1 Si", "SiF2*": "Si to 1 Mo and 1 Si"}, "along_the_path": {"before": {"eV_against_the_top_on_the_structures_mesh": -0.04, "parting_F1–Si2_Å": 1.81, "bonded": "F to 1 Si; Si to 1 Mo and 1 Si"}, "top": {"eV_against_the_top_on_the_structures_mesh": 0.0, "parting_F1–Si2_Å": 2.03, "bonded": "F to 1 Si; Si to 1 Mo and 2 Si"}, "after": {"eV_against_the_top_on_the_structures_mesh": -0.43, "parting_F1–Si2_Å": 2.97, "bonded": "F to 1 Si; Si to 1 Mo and 1 Si"}}, "at_the_top": {"bonds_to_the_slab_Å": {"F1–Si(s)": [1.76], "Si2–Mo(s)": [2.45], "Si2–Si(s)": [2.68, 2.84]}, "own_bonds_Å": {"F1–Si2": 2.03, "Si2–F3": 1.6, "Si2–F4": 1.61}, "bader_charge_e": -0.69, "bader_charges_e": {"F1": -0.88, "Si2": 1.9, "F3": -0.85, "F4": -0.85}, "work_function_eV": {"clean": 4.58, "with_it": 4.97}, "d_band_centre_of_the_bonded_atoms_when_clean_eV": -0.28, "largest_move_of_a_slab_atom_Å": 0.29, "wavenumbers_cm-1": "62i 51 98 109 170 190 230 265 361 491 822 864", "structure_Å": "F1 0.00 0.00 1.73; Si2 1.34 1.50 1.40; F3 0.55 2.49 2.37; F4 2.39 0.78 2.38; Si(s) -0.10 -0.28 0.00; Mo(s) 1.35 1.52 -1.05; Si(s) 3.41 2.96 0.11"}}, "run_times": ["a search for a fragment's poses with the learned potential PET-MAD (88 atoms): 224 s on 16 vCPUs (AMD EPYC).", "a search for a step's saddles with the learned potential PET-MAD (88 atoms): 832 s on 16 vCPUs (AMD EPYC).", "rev-vdW-DF2 search for a saddle and its ends in our DFT code, with the learned potential PET-MAD choosing the steps (88 atoms): 450 s on 16 vCPUs (Intel Xeon).", "rev-vdW-DF2 relaxation of a slab in our DFT code (84 atoms): 23 s on 16 vCPUs (AMD EPYC).", "rev-vdW-DF2 single point on a slab in our DFT code, with a search for lower electronic states, 3 runs (84 to 88 atoms): 16 to 294 s each on 16 vCPUs (AMD EPYC).", "r²SCAN+rVV10 single point on a slab in our DFT code, with a search for lower electronic states, 2 runs (84 to 88 atoms): 92 to 116 s each on 16 vCPUs (AMD EPYC).", "optB88-vdW single point on a slab in our DFT code, with a search for lower electronic states, 2 runs (84 to 88 atoms): 29 to 31 s each on 16 vCPUs (AMD EPYC).", "RPBE single point on a slab in our DFT code, with a search for lower electronic states, 2 runs (84 to 88 atoms): 24 to 41 s each on 16 vCPUs (AMD EPYC).", "searches for saddles and their ends with a learned potential, and not DFT (88 atoms): 26 s on one shared H100.", "rev-vdW-DF2 force constants of an adsorbate by finite differences in our DFT code (88 atoms): 370 s on 16 vCPUs (AMD EPYC)."]}